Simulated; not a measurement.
{"formula": "Zn4Si2O7(OH)2·H2O", "space_group": "Imm2", "property": "the elastic constants, and the bulk, shear and Young's moduli, in HSE06", "method": {"name": "small strains in HSE06, starting from the crystal as relaxed in HSE06", "program": "dft", "run_in": "HSE06", "as_run": ["The DFT code strained the relaxed crystal in HSE06. Its stresses are corrected for a coarse k-mesh by runs of r²SCAN."], "in_general": "The crystal is relaxed in HSE06, with D3 dispersion if its ground state is in HSE06+D3 or has layers, chains or molecules, and strained slightly along each independent direction, in its magnetic order. Each cell's atoms are relaxed on a coarse k-mesh, and r²SCAN's change of stress on a fine one corrects for that, except in magnetic, correlated or nearly gapless insulators. The moduli are Hill's means at 0 K. The DFT code relaxes the crystal and each strained cell's atoms, and gives the stresses. Our own scripts combine them and fit the constants."}, "notes": ["The DFT code strained the relaxed crystal in HSE06. Its stresses are corrected for a coarse k-mesh by runs of r²SCAN."], "values": {"bulk_modulus_in_HSE06_in_GPa": 84, "shear_modulus_in_HSE06_in_GPa": 27, "Young's_modulus_in_HSE06_in_GPa": 72}, "structure": {"cell": {"a": 8.468, "b": 10.744, "c": 5.125}, "sites": [["Zn", "8e", 0.202, 0.1634, 0], ["H", "4c", 0.375, 0, 0.1704], ["H", "4c", 0.4117, 0, 0.6486], ["Si", "4d", 0, 0.1467, 0.5067], ["O", "2a", 0, 0, 0.5879], ["O", "2b", 0, 0.5, 0.0291], ["O", "4c", 0.3011, 0, 0.0274], ["O", "4d", 0, 0.1666, 0.1935], ["O", "8e", 0.1586, 0.2061, 0.6349]], "relaxed_in": "HSE06", "starting_structure": "a measured one from the Crystallography Open Database"}, "notes_on_the_results": {"notes": ["Elastic constants in GPa (atoms relaxed under strains of about 1%, x along a and y in the plane of a and b): C₁₁ = 116, C₁₂ = 83.3, C₁₃ = 53.1, C₂₂ = 150, C₂₃ = 54.5, C₃₃ = 120, C₄₄ = 18.7, C₅₅ = 29.1, C₆₆ = 25.1.", "A polycrystal, by Hill's mean: bulk modulus 83.9 GPa, shear modulus 26.6 GPa, Young's modulus 72.2 GPa, Poisson's ratio 0.36.", "Held at the hybrid's lattice and not its own, and with its atoms relaxed, r²SCAN gives a bulk modulus of 81.9 GPa and a shear modulus of 25.5 GPa."]}, "run_times": {"this_calculation": ["r²SCAN relaxation in a fixed cell for the elastic constants, 7 runs (20 atoms, 96 k-points): from 23 s (6 steps) to 87 s (8 steps) on 16 vCPUs, summing to 7.5 min.", "HSE06 relaxation in a fixed cell for the elastic constants, 6 runs (20 atoms, 3×3×3 k-mesh): from 2.6 min (5 steps) to 6.4 min (4 steps) on 16 vCPUs, summing to 24 min.", "r²SCAN single point for the elastic constants, 12 runs (20 atoms): from 7 s (3×3×3 k-mesh) to 39 s (96 k-points) on 4 vCPUs, summing to 3.7 min.", "Together these used 8.8 vCPU-hours."]}}